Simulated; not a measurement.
{"formula": "Gd2TiO5", "space_group": "Pnma", "property": "orbital make-up of the electronic states", "method": {"name": "r²SCAN, with Löwdin's projections of the states", "program": "our DFT code", "known_error": "In our tests on 61 crystals, our DFT code and VASP agreed within 0.05 eV on a centre and 1 point on a share nine times in ten, but another choice of orbitals often changes a share by 10 to 60% of itself, and typically moves a centre by 0.1 eV, or by 0.3 for an early metal's d and 0.7 for a metal's p."}, "notes": ["Our DFT code projects the states on free atoms' orbitals, made orthogonal by Löwdin's method, and our own script averages over energy, so counts and shares are approximate.", "A shell's centre is the mean energy of the middle 80% of its filled states, over all its element's atoms, and its marks are the means around their 10% and 90% points. Its count includes its share of the bonds, so a formally empty shell has one too.", "What a shell has below the lowest energy that is counted, as in the 2s bands of N, O and F, is left out, so its count can be short.", "r²SCAN puts Gd's filled 4f states about 3 eV too high, and its empty ones too low.", "Energies are from the valence-band top, and states are counted down to −12 eV. A shell may have gaps between its marks, so its centre is a mean and needn't be a level. Weight in a distant band can pull a mark far out, and the centre too.", "The shares of the highest filled and the lowest empty state are means over any states that are degenerate with them. Those within 0.3 eV can differ, since a flatter band nearby can outweigh that state.", "The rest of the states lies in shells that aren't named, such as most elements' outer s, or in no orbital, as between the atoms. Most metals' empty p shells aren't projected on, so their neighbours' counts and shares take in part of that weight.", "The d shell of Gd is wide enough to take in part of the neighbours' states, so its weight in the filled states can be too high.", "These states are calculated without spin–orbit coupling, which would split Gd 4f.", "The remaining notes are on the crystal's structure and ground state.", "In a wide-gap oxide of Ti, V, Nb, Ta, Mo or W, the gap in r²SCAN is typically 0 to 15% below the measured edge of absorption, by our tests.", "r²SCAN can choose the wrong magnetic order, or give one to a crystal that really has none."], "caution": "The crystal's structure or ground state is in some doubt; see the notes after the results.", "structure": {"cell": {"a": 10.485, "b": 3.744, "c": 11.337}, "sites": [["Gd", "4c", 0.1118, 0.25, 0.2222], ["Gd", "4c", 0.1368, 0.25, 0.5562], ["Ti", "4c", 0.1769, 0.25, 0.8792], ["O", "4c", 0.0121, 0.25, 0.8448], ["O", "4c", 0.224, 0.25, 0.0405], ["O", "4c", 0.26, 0.25, 0.73], ["O", "4c", 0.2653, 0.25, 0.3819], ["O", "4c", 0.4932, 0.25, 0.1046]], "relaxed_in": "r²SCAN", "starting_structure": "a calculated one from the Materials Project"}, "values": {"filled_shells": {"Gd 5d": {"electrons_per_atom": 1.2, "centre_eV": -2.43, "lower_mark_eV": -3.7, "upper_mark_eV": -0.8}, "Gd 4f": {"electrons_per_atom": 7.1, "centre_eV": -2.06, "lower_mark_eV": -2.5, "upper_mark_eV": -1.3}, "Ti 3d": {"electrons_per_atom": 2.0, "centre_eV": -3.01, "lower_mark_eV": -3.9, "upper_mark_eV": -1.5}, "O 2p": {"electrons_per_atom": 4.9, "centre_eV": -1.97, "lower_mark_eV": -3.6, "upper_mark_eV": -0.4}}, "shares_within_0.3_eV_of_the_valence_band_top_percent": {"O 2p": 83, "Gd 4f": 10, "Gd 5d": 3, "Ti 3d": 1, "the rest": 2}, "shares_within_0.3_eV_of_the_conduction_band_bottom_percent": {"Ti 3d": 84, "O 2p": 9, "Gd 5d": 4, "Gd 4f": 2, "the rest": 1}, "shares_of_the_highest_filled_state_percent": {"O 2p": 87, "Gd 4f": 8, "Gd 5d": 3, "Ti 3d": 1, "the rest": 2}, "shares_of_the_lowest_empty_state_percent": {"Ti 3d": 86, "O 2p": 6, "Gd 5d": 6, "Gd 4f": 2}}, "ground_state": {"method": "r²SCAN", "program": "our DFT code", "energy_above_hull_meV_per_atom": 0, "magnetic_order": "antiferromagnetic", "kind_of_order_is_decided_in_this_method": false}, "notes_on_the_results": {"notes": ["The remaining notes are on the crystal's structure and ground state.", "Learned potentials relaxed some other structures of this formula and put them higher, and DFT didn't calculate them, so one may still be lower.", "The magnetic order is undecided, since the lowest states are too close to rank with confidence.", "The gap depends on the order: in r²SCAN and on the same k-points, another state, with a net moment of 3.5 μB per formula unit, has a gap that is 0.05 eV narrower."]}, "run_times": {"this_property": ["Our DFT code, r²SCAN single point with density of states (32 atoms, 63 k-points, 450-point k-mesh for the density of states, spin-polarised): 9.3 min on 16 vCPUs (Intel Xeon)."]}}